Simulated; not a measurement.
{"formula": "Rb2CaCdCl6", "space_group": "Fm-3m", "property": "orbital make-up of the electronic states", "method": {"name": "r²SCAN+rVV10, with Löwdin's projections of the states", "program": "our DFT code", "known_error": "In our tests on 61 crystals, our DFT code and VASP agreed within 0.05 eV on a centre and 1 point on a share nine times in ten, but another choice of orbitals often changes a share by 10 to 60% of itself, and typically moves a centre by 0.1 eV, or by 0.3 for an early metal's d and 0.7 for a metal's p."}, "notes": ["Our DFT code projects the states on free atoms' orbitals, made orthogonal by Löwdin's method, and our own script averages over energy, so counts and shares are approximate.", "A shell's centre is the mean energy of the middle 80% of its filled states, over all its element's atoms, and its marks are the means around their 10% and 90% points. Its count includes its share of the bonds, so a formally empty shell has one too.", "In our tests against measurement (in arXiv:1505.05245 and arXiv:2007.11150), r²SCAN put the d states of Zn and Cd 1.6 to 3.2 eV too high.", "Energies are from the valence-band top, and states are counted down to −17 eV. A shell may have gaps between its marks, so its centre is a mean and needn't be a level. Weight in a distant band can pull a mark far out, and the centre too.", "The shares of the highest filled and the lowest empty state are means over any states that are degenerate with them. Those within 0.3 eV can differ, since a flatter band nearby can outweigh that state.", "The empty d shell of Ca is projected on for the shares, and not for the counts.", "The d shell of Ca is wide enough to take in part of the neighbours' states, so its weight in the filled states can be too high.", "These states are calculated without spin–orbit coupling, which would split Rb 4p.", "The remaining notes are on the crystal's structure and ground state.", "The gap of a halide in r²SCAN+rVV10 is typically 25 to 35% too narrow, by our tests."], "caution": "Some of these results are doubtful; see the notes after them.", "structure": {"cell": {"a": 10.505}, "sites": [["Rb", "8c", 0.25, 0.25, 0.25], ["Ca", "4a", 0, 0, 0], ["Cd", "4b", 0.5, 0.5, 0.5], ["Cl", "24e", 0.2535, 0, 0]], "relaxed_in": "r²SCAN+rVV10", "starting_structure": "a calculated one from the Alexandria database"}, "values": {"filled_shells": {"Rb 4p": {"electrons_per_atom": 6.0, "centre_eV": -8.69, "lower_mark_eV": -8.7, "upper_mark_eV": -8.7}, "Cd 4d": {"electrons_per_atom": 10.0, "centre_eV": -6.29, "lower_mark_eV": -6.4, "upper_mark_eV": -5.6}, "Cl 3p": {"electrons_per_atom": 5.8, "centre_eV": -1.03, "lower_mark_eV": -2.5, "upper_mark_eV": -0.2}}, "shares_within_0.3_eV_of_the_valence_band_top_percent": {"Cl 3p": 97, "Cd 4d": 2, "the rest": 1}, "shares_within_0.3_eV_of_the_conduction_band_bottom_percent": {"Cl 3p": 11, "the rest": 89}, "shares_of_the_highest_filled_state_percent": {"Cl 3p": 100}, "shares_of_the_lowest_empty_state_percent": {"Cl 3p": 7, "the rest": 93}}, "ground_state": {"method": "r²SCAN+rVV10", "program": "our DFT code", "energy_above_hull_meV_per_atom": 24, "magnetic_order": "none"}, "notes_on_the_results": {"notes": ["The highest energy at which Rb 4p holds most of the states is −8.66 eV, and the next band begins 2.15 eV above that.", "The rest of the states lies in shells that aren't named, such as most elements' outer s, or in no orbital, as between the atoms. At the conduction-band bottom it is so large that the named shells are a poor description. Most metals' empty p shells aren't projected on, so their neighbours' counts and shares take in part of that weight."]}, "run_times": {"this_property": ["Our DFT code, r²SCAN+rVV10 single point with density of states, 2 runs (10 atoms, 4×4×4 k-mesh, 9×9×9 k-mesh for the density of states): 10 to 11 s each on 16 vCPUs (Intel Xeon).", "Of these, the runs added for the analysis of the shells (methods run: r²SCAN+rVV10) used 2.7 vCPU-minutes.", "Of these, the runs added for the analysis of the band edges (methods run: r²SCAN+rVV10) used 2.9 vCPU-minutes.", "A calculation may also rest on runs that weren't added for it."]}}